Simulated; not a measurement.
{"formula": "KN2SO2F5", "space_group": "P2_1/m", "property": "phonon spectrum", "method": {"name": "harmonic phonons by finite displacements in r²SCAN+rVV10", "program": "Our DFT code for the forces and phonopy 4.13 for the interpolation, with our own scripts for the force constants and sums", "known_error": "In our tests of r²SCAN, 11 of 136 crystals with a measured structure had an imaginary mode, and in 7 crystals whose lowest mode was at 20i to 73i cm⁻¹, VASP's lay within 9 cm⁻¹ of it."}, "notes": ["The force constants are from frozen waves at 8 distinct wavevectors, on a superlattice that is at least 10 Å across.", "The LO–TO splitting is from Born charges and ε∞ found by perturbation theory in our DFT code with r²SCAN.", "The optical frequencies at Γ are without the shift of the longitudinal modes.", "The zone's boundary is listed only where a wave doubles the cell.", "The dispersion's lines are in the reciprocal axes of the conventional cell, and run from Γ up to the wave that doubles the primitive cell. A point with * is interpolated, which is least sure for the lowest branches, and can make a real mode imaginary. At ζ = 0 the longitudinal modes have their shift for that direction.", "A negative frequency is an imaginary one.", "Wavevectors q are in the reciprocal axes of the conventional cell.", "The remaining notes are on the crystal's structure and ground state.", "The gap in r²SCAN+rVV10 is typically 20 to 30% too narrow, by our tests."], "caution": "Some of these results are doubtful; see the notes after them.", "values": {"has_imaginary_modes": true, "most_imaginary_frequency_cm-1": -30, "most_imaginary_at": "Γ", "highest_frequency_cm-1": 1466, "optical_frequencies_at_gamma_cm-1": [-30, -23, 44, 48, 62, 69, 77, 91, 96, 100, 118, 133, 133, 141, 144, 174, 177, 208, 210, 213, 303, 328, 329, 334, 335, 352, 354, 384, 387, 414, 416, 467, 467, 489, 491, 548, 550, 559, 560, 571, 572, 572, 576, 642, 643, 748, 762, 763, 769, 772, 775, 784, 792, 796, 824, 827, 844, 1096, 1096, 1352, 1356, 1411, 1435], "highest_longitudinal_frequency_at_gamma_cm-1": 1466, "frequencies_at_zone_boundary_cm-1": {"q = (0, 0, 1/2)": [-27, -27, 27, 30, 34, 37, 47, 56, 65, 70, 88, 93, 99, 122, 134, 136, 142, 152, 173, 177, 209, 211, 213, 303, 327, 330, 334, 335, 352, 354, 383, 388, 414, 416, 467, 467, 489, 491, 548, 550, 560, 560, 572, 572, 578, 585, 642, 649, 762, 764, 765, 770, 773, 774, 784, 797, 822, 824, 844, 866, 1096, 1098, 1352, 1377, 1411, 1446], "q = (0, 1/2, 0)": [32, 32, 48, 48, 56, 56, 61, 61, 72, 72, 106, 106, 120, 120, 135, 135, 145, 145, 183, 183, 209, 209, 254, 254, 330, 330, 334, 334, 353, 353, 385, 385, 414, 414, 466, 466, 491, 491, 556, 556, 560, 560, 568, 568, 573, 573, 638, 638, 752, 752, 758, 758, 774, 774, 796, 796, 827, 827, 866, 866, 1096, 1096, 1343, 1343, 1416, 1416], "q = (0, 1/2, 1/2)": [32, 32, 40, 40, 49, 49, 58, 58, 81, 81, 107, 107, 120, 120, 134, 134, 146, 146, 184, 184, 209, 209, 254, 254, 330, 330, 333, 333, 353, 353, 385, 385, 414, 414, 466, 466, 491, 491, 557, 557, 560, 560, 567, 567, 573, 573, 638, 638, 751, 751, 758, 758, 776, 776, 789, 789, 825, 825, 872, 872, 1096, 1096, 1344, 1344, 1417, 1417], "q = (1/2, 0, 0)": [36, 46, 49, 51, 51, 52, 64, 73, 79, 84, 96, 102, 115, 120, 129, 134, 146, 156, 176, 176, 206, 210, 216, 302, 326, 326, 335, 337, 351, 355, 386, 390, 416, 416, 465, 465, 490, 490, 559, 559, 560, 561, 566, 568, 570, 570, 635, 639, 744, 757, 765, 767, 772, 776, 777, 789, 810, 817, 865, 869, 1095, 1096, 1351, 1357, 1418, 1462], "q = (1/2, 0, 1/2)": [38, 47, 53, 53, 54, 58, 58, 67, 68, 84, 96, 105, 119, 122, 130, 134, 145, 155, 174, 176, 207, 209, 216, 303, 325, 327, 336, 336, 352, 354, 385, 390, 416, 417, 465, 465, 490, 490, 555, 559, 560, 561, 565, 570, 570, 573, 637, 639, 751, 755, 763, 771, 772, 774, 778, 785, 803, 820, 864, 873, 1095, 1096, 1353, 1354, 1420, 1462], "q = (1/2, 1/2, 1/2)": [51, 51, 61, 61, 63, 63, 69, 69, 100, 100, 105, 105, 116, 116, 134, 134, 138, 138, 188, 188, 209, 209, 253, 253, 327, 327, 335, 335, 353, 353, 387, 387, 415, 415, 463, 463, 491, 491, 556, 556, 563, 563, 570, 570, 576, 576, 637, 637, 753, 753, 773, 773, 774, 774, 807, 807, 810, 810, 835, 835, 1095, 1095, 1344, 1344, 1429, 1429], "q = (1/2, 1/2, 0)": [54, 54, 59, 59, 61, 61, 69, 69, 101, 101, 105, 105, 117, 117, 133, 133, 138, 138, 188, 188, 210, 210, 253, 253, 327, 327, 336, 336, 354, 354, 387, 387, 415, 415, 463, 463, 490, 490, 556, 556, 562, 562, 571, 571, 576, 576, 637, 637, 754, 754, 772, 772, 776, 776, 800, 800, 814, 814, 835, 835, 1095, 1095, 1344, 1344, 1429, 1429]}, "dispersion_cm-1": {"(ζ, 0, 0)": {"ζ = 0": [-30, -23, 0, 0, 0, 44, 48, 62, 70, 77, 91, 96, 100, 118, 133, 136, 141, 168, 174, 177, 208, 212, 213, 303, 328, 329, 334, 335, 353, 354, 384, 387, 415, 416, 467, 467, 489, 491, 548, 550, 559, 560, 571, 572, 573, 576, 642, 643, 748, 762, 769, 772, 774, 775, 784, 796, 818, 824, 844, 848, 1096, 1096, 1352, 1379, 1411, 1457], "ζ = 1/4*": [22, 28, 33, 37, 47, 49, 50, 62, 71, 88, 95, 98, 104, 117, 130, 136, 142, 164, 175, 177, 209, 211, 215, 303, 327, 327, 335, 336, 352, 354, 384, 388, 415, 417, 466, 466, 489, 491, 553, 555, 559, 560, 569, 571, 571, 572, 637, 641, 744, 760, 768, 772, 773, 778, 786, 786, 811, 821, 844, 866, 1095, 1096, 1351, 1367, 1415, 1460], "ζ = 1/2": [36, 46, 49, 51, 51, 52, 64, 73, 79, 84, 96, 102, 115, 120, 129, 134, 146, 156, 176, 176, 206, 210, 216, 302, 326, 326, 335, 337, 351, 355, 386, 390, 416, 416, 465, 465, 490, 490, 559, 559, 560, 561, 566, 568, 570, 570, 635, 639, 744, 757, 765, 767, 772, 776, 777, 789, 810, 817, 865, 869, 1095, 1096, 1351, 1357, 1418, 1462]}, "(0, ζ, 0)": {"ζ = 0": [-30, -23, 0, 0, 0, 44, 48, 66, 69, 77, 96, 100, 118, 125, 133, 133, 141, 144, 177, 178, 208, 210, 214, 303, 328, 329, 334, 335, 353, 354, 384, 387, 414, 416, 467, 467, 489, 491, 548, 550, 559, 559, 572, 572, 573, 576, 642, 643, 748, 762, 763, 769, 772, 775, 792, 796, 824, 827, 844, 865, 1096, 1096, 1352, 1356, 1411, 1435], "ζ = 1/4*": [-14, 19, 31, 34, 45, 51, 52, 67, 70, 87, 90, 105, 118, 120, 134, 135, 143, 144, 179, 183, 207, 210, 223, 289, 329, 329, 333, 334, 353, 354, 384, 386, 414, 416, 466, 466, 490, 491, 553, 553, 559, 559, 571, 571, 573, 573, 639, 640, 747, 758, 760, 765, 772, 775, 789, 814, 824, 831, 833, 873, 1096, 1096, 1347, 1350, 1412, 1427], "ζ = 1/2": [32, 32, 48, 48, 56, 56, 61, 61, 72, 72, 106, 106, 120, 120, 135, 135, 145, 145, 183, 183, 209, 209, 254, 254, 330, 330, 334, 334, 353, 353, 385, 385, 414, 414, 466, 466, 491, 491, 556, 556, 560, 560, 568, 568, 573, 573, 638, 638, 752, 752, 758, 758, 774, 774, 796, 796, 827, 827, 866, 866, 1096, 1096, 1343, 1343, 1416, 1416]}, "(0, 0, ζ)": {"ζ = 0": [-30, -23, 0, 0, 0, 44, 48, 62, 69, 77, 91, 96, 100, 118, 133, 135, 141, 150, 174, 177, 208, 212, 213, 303, 328, 329, 334, 335, 353, 354, 384, 387, 414, 416, 467, 467, 489, 491, 548, 550, 559, 559, 571, 572, 576, 587, 642, 649, 762, 763, 766, 769, 772, 775, 784, 796, 822, 824, 844, 866, 1096, 1098, 1352, 1377, 1411, 1446], "ζ = 1/4*": [-29, -24, 16, 17, 26, 42, 45, 59, 70, 74, 91, 92, 100, 120, 134, 136, 141, 151, 174, 177, 209, 211, 213, 303, 328, 330, 334, 335, 352, 354, 384, 388, 414, 416, 467, 467, 489, 491, 548, 550, 559, 559, 571, 572, 576, 586, 642, 649, 762, 763, 766, 769, 772, 775, 784, 797, 822, 824, 844, 866, 1096, 1098, 1352, 1377, 1411, 1446], "ζ = 1/2": [-27, -27, 27, 30, 34, 37, 47, 56, 65, 70, 88, 93, 99, 122, 134, 136, 142, 152, 173, 177, 209, 211, 213, 303, 327, 330, 334, 335, 352, 354, 383, 388, 414, 416, 467, 467, 489, 491, 548, 550, 560, 560, 572, 572, 578, 585, 642, 649, 762, 764, 765, 770, 773, 774, 784, 797, 822, 824, 844, 866, 1096, 1098, 1352, 1377, 1411, 1446]}}, "density_of_states": {"bin_width_cm-1": 100, "percent_of_modes": [16, 14, 6, 12, 9, 12, 3, 12, 7, 0, 3, 0, 0, 3, 3], "percent_imaginary": 0.4}, "mean_frequency_cm-1": null, "zero_point_energy_meV_per_atom": null, "vibrational_entropy_J_per_K_mol_atoms": null, "isochoric_heat_capacity_J_per_K_mol_atoms": null}, "structure": {"cell": {"a": 5.091, "b": 5.287, "c": 10.544, "beta": 101.68}, "sites": [["K", "2e", 0.0386, 0.25, 0.1545], ["N", "2e", 0.297, 0.25, 0.8305], ["N", "2e", 0.515, 0.25, 0.9227], ["S", "2e", 0.3283, 0.25, 0.6729], ["O", "2e", 0.4705, 0.25, 0.0352], ["O", "2e", 0.7504, 0.25, 0.9053], ["F", "2e", 0.3313, 0.25, 0.5224], ["F", "4f", 0.0993, 0.0368, 0.643], ["F", "4f", 0.4471, 0.5318, 0.3118]], "relaxed_in": "r²SCAN+rVV10", "starting_structure": "a measured one from the Crystallography Open Database"}, "ground_state": {"method": "r²SCAN+rVV10", "program": "our DFT code", "energy_above_hull_meV_per_atom": 296, "magnetic_order": "none"}, "notes_on_the_results": {"notes": ["There are imaginary modes at 2 of the 8 wavevectors that were calculated. The lowest calculated mode is 30i cm⁻¹ at Γ. It has 95% of its kinetic energy on F. F moves furthest. So the crystal would distort at 0 K, unless zero-point motion prevents it. Heat can make such a structure stable, which harmonic phonons can't show.", "The sums over the modes don't count as values, since they need every mode to be real. With every imaginary mode, which is 0.4% of all, taken as a real one of the same size, the sums over the zone give a mean frequency of 477 cm⁻¹, a zero-point energy of 88.6 meV per atom, and at 298 K an entropy of 20.2 and a heat capacity of 16.4 J/(K·mol of atoms). The lowest gap in the spectrum runs from 188 to 206 cm⁻¹."]}, "run_times": {"this_property": ["Our DFT code, r²SCAN+rVV10 single point, 174 runs: from 6 s (22 atoms, 64 k-points) to 26 s (44 atoms, 32 k-points) on 16 vCPUs, summing to 51 min.", "Our DFT code, r²SCAN DFPT permittivity and Born charges with their ground state (22 atoms, 36 k-points, further k-points of its own for the field's response): 23 s on 16 vCPUs (AMD EPYC).", "phonopy, phonon spectrum and thermal properties from given force constants (22 atoms): 7 s on 4 vCPUs (AMD EPYC).", "phonopy, phonon density of states from given force constants (22 atoms): 4 s on 4 vCPUs (AMD EPYC).", "phonopy, phonon dispersion from given force constants (22 atoms): 2 s on 4 vCPUs (AMD EPYC).", "Together these used 14 vCPU-hours."]}}